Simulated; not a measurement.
{"formula": "Cs2NaFeCl6", "space_group": "Fm-3m", "property": "the electronic and static permittivities, Born charges and optical vibrations at Γ", "method": {"name": "the dielectric response, starting from the crystal as relaxed in B3LYP", "program": "our DFT code", "as_run": ["Our DFT code calculated the response to a field and the vibrations at Γ by perturbation theory in B3LYP, for the relaxed crystal, in its magnetic order and averaged over that order's domains. The force constants come from a coarser k-mesh than usual, on which soft polar vibrations come out too soft."], "in_general": "Perturbation theory gives the electronic permittivity and, except in most magnets, the Born charges. Where it can't take the ground state's functional, another stands in. Harmonic vibrations give the ions' part. Against measurements, r²SCAN's electronic permittivity was typically 5% off (HSE06's 2%), at worst 31% high or 66% low, and the top frequency 3%. Across 120 crystals, r²SCAN's static permittivity was typically 4% off below 20, and 21% above. Our DFT code gives the electrons' response and force constants. A repeat uses VASP. Our own scripts take slopes where runs give only forces or Berry phases, impose symmetry and sum rules, find the modes, and apply Gonze and Lee's formulas."}, "notes": ["Our DFT code calculated the response to a field and the vibrations at Γ by perturbation theory in B3LYP, for the relaxed crystal, in its magnetic order and averaged over that order's domains. The force constants come from a coarser k-mesh than usual, on which soft polar vibrations come out too soft."], "caution": "Some of these results are doubtful; see the notes after them.", "structure": {"cell": {"a": 10.6}, "sites": [["Cs", "8c", 0.25, 0.25, 0.25], ["Na", "4a", 0, 0, 0], ["Fe", "4b", 0.5, 0.5, 0.5], ["Cl", "24e", 0.2705, 0, 0]], "relaxed_in": "B3LYP", "starting_structure": "a measured one from the Crystallography Open Database"}, "values": {"electronic_permittivity": null, "static_permittivity": null, "refractive_index": null, "birefringence": null, "lowest_optical_vibration_at_Γ_in_cm⁻¹": null, "highest_vibration_at_Γ_without_the_longitudinal_shift_in_cm⁻¹": null, "highest_vibration_at_Γ_with_the_longitudinal_shift_in_cm⁻¹": null}, "notes_on_the_results": {"notes": ["This tool's values are printed only as calculated, and are too unsure to count as results. It has a soft vibration that may be polar, which may need a finer k-mesh than is used for a cell of this size.", "Electronic permittivity ε∞, with the ions held: 2.91. Well below the gap and above the vibrations, the mean gives a refractive index of 1.707.", "Born charges in e, as means over directions: Cs +1.31, Na +1.49, Fe +3.20, Cl −1.22 (principal values −2.04, −0.80 and −0.80).", "The static permittivity is too unsure to count as a result. It rests on a soft polar vibration, at about 105 cm⁻¹, which may need a finer k-mesh than this calculation has. As calculated, the static permittivity would be 10.4. The lowest vibration that adds 0.1 or more is at 58 cm⁻¹ (kinetic energy 52% Cs, 35% Cl and 10% Fe). The polar vibrations' mean frequency, weighted by what each adds and taken over inverse squares, is only roughly 82 cm⁻¹.", "Optical vibrations at Γ, without the longitudinal shift, in cm⁻¹: 45 (×3), 47 (×3), 58* (×3), 100 (×3), 105* (×3), 148 (×2), 152 (×3), 173* (×3), 225* (×3), 272. Those marked * are infrared-active. The lowest one's kinetic energy is 100% Cl, and the highest one's 100% Cl. With the field that a long polar wave brings, the polar vibrations reach 271 cm⁻¹ at most, so the highest frequency is still the 272 of one that isn't polar."], "on_the_method": {"caveats": ["This tool's values are printed only as calculated, and are too unsure to count as results. It has a soft vibration that may be polar, which may need a finer k-mesh than is used for a cell of this size.", "The static permittivity is too unsure to count as a result. It rests on a soft polar vibration, at about 105 cm⁻¹, which may need a finer k-mesh than this calculation has."]}}, "run_times": {"this_calculation": ["Our DFT code, B3LYP DFPT Γ-point phonons with their ground state (20 atoms, 8 k-points, spin-polarised): 40 min on 32 vCPUs (AMD EPYC).", "Our DFT code, B3LYP single point (20 atoms, 8 k-points, spin-polarised): 32 s on 16 vCPUs (Intel Xeon).", "Our DFT code, B3LYP DFPT permittivity and Born charges with their ground state (20 atoms, 8 k-points, spin-polarised): 11 min on 32 vCPUs (Intel Xeon).", "Together these used 27 vCPU-hours."]}}